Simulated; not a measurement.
{"formula": "K2EuGeSe5", "space_group": "P2_1/c", "property": "magnetic ground state among collinear orders", "method": {"name": "r²SCAN+rVV10", "program": "dft", "known_error": "On compounds whose moments are Eu's in our tests, it told rightly whether a magnet has a net moment or is an antiferromagnet in 40 of 65, gave a net moment to 25 of the 51 antiferromagnets, and gave moments to all 6 that have no magnetic order. Its competing phases and elements may have used any of our builds. Put on one zero, their energies agreed within 0.13 meV per atom in nine of ten, but about one magnetic run in fifty ended in another state."}, "notes": ["The moments are spins alone, and a site's is that within a sphere whose radius is about 0.4 of its atom's shortest bond.", "r²SCAN can make the volume of a compound of divalent Eu 5% too small.", "r²SCAN puts europium's filled 4f states too high, so the real gap may be much wider than r²SCAN's."], "caution": "Some of these results are doubtful; see the notes after them.", "structure": {"cell": {"a": 11.747, "b": 9.885, "c": 8.801, "beta": 90.51}, "sites": [["K", "4e", 0.0417, 0.2042, 0.0223], ["K", "4e", 0.1985, 0.5496, 0.8705], ["Eu", "4e", 0.4844, 0.2283, 0.1029], ["Ge", "4e", 0.2525, 0.0175, 0.7985], ["Se", "4e", 0.0687, 0.5123, 0.1979], ["Se", "4e", 0.2531, 0.6425, 0.5037], ["Se", "4e", 0.2894, 0.2425, 0.8662], ["Se", "4e", 0.4066, 0.537, 0.1355], ["Se", "4e", 0.4181, 0.5649, 0.67]], "relaxed_in": "r²SCAN+rVV10", "starting_structure": "a measured one from the Crystallography Open Database"}, "values": {"magnetic_order": "ferromagnetic", "kind_of_order_is_decided_in_this_method": false, "net_moment_μB_per_formula_unit": 7.0, "magnetisation_T": 0.32, "site_moments_μB": {"Eu": 6.82}, "list_of_orders": [{"order": "parallel spins", "energy_meV_per_magnetic_atom": 0}, {"order": "spins opposed in none of the Eu–Eu pairs at 4.42 Å, none at 4.88 Å, none at 5.59 Å and all at 11.75 Å", "energy_meV_per_magnetic_atom": 0.0}, {"order": "spins opposed in none of the Eu–Eu pairs at 4.42 Å, all at 4.88 Å, all at 5.59 Å and all at 11.75 Å", "energy_meV_per_magnetic_atom": 0.2}, {"order": "spins opposed in none of the Eu–Eu pairs at 4.42 Å, all at 4.88 Å, all at 5.59 Å and none at 11.75 Å", "energy_meV_per_magnetic_atom": 0.2}, {"order": "spins opposed in all of the Eu–Eu pairs at 4.42 Å, all at 4.88 Å, none at 5.59 Å and none at 11.75 Å", "energy_meV_per_magnetic_atom": 0.7}]}, "ground_state": {"method": "r²SCAN+rVV10", "program": "dft", "energy_above_hull_meV_per_atom": 17}, "notes_on_the_results": {"notes": ["By their coarse meshes of k-points, the list's energies can be several meV off.", "The lowest orders that were compared lie within 1 meV per magnetic atom of each other, so in this method the crystal would order only below about 10 K, if at all, unless other pairs of spins couple more strongly.", "The magnetic order is undecided, since the lowest states are too close to rank with confidence. One of them has opposed spins and no net moment, and the values are for another.", "This is the lowest state found from 13 collinear starts. The list's distances and energies, per Eu, are from rougher runs with fewer k-points, on the structure relaxed from parallel spins. The list leaves out further states, from +0.4 up."]}}